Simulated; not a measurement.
{"formula": "Li2In2SiS6", "space_group": "Cc", "property": "the gap and the moments in a hybrid functional", "method": {"name": "a hybrid functional, starting from the crystal as relaxed in r²SCAN", "program": "dft", "settings": {"hybrid": "r2SCANh"}, "run_in": "r²SCANh", "as_run": ["The DFT code calculated the crystal as relaxed in r²SCAN, with no atom moved, in r²SCANh, which has 10% exact exchange at every range, with the rest of exchange and correlation from r²SCAN."], "in_general": "Bands and any moments are made self-consistent in the hybrid from the ground state's magnetic order, with atoms held and without spin–orbit coupling. The less a crystal screens, the more exact exchange it needs. In our tests against 125 nonmagnetic solids' measured gaps, HSE06 was mostly nearer where PBE0 gave under 5 eV, which averaged 0.5 too wide. PBE0 was nearer above. Beyond 6.5 eV both fell short. The DFT code gives the levels and the moments, and our own scripts find the band edges among them."}, "notes": ["The DFT code calculated the crystal as relaxed in r²SCAN, with no atom moved, in r²SCANh, which has 10% exact exchange at every range, with the rest of exchange and correlation from r²SCAN."], "structure": {"cell": {"a": 12.17, "b": 7.077, "c": 12.15, "beta": 110.04}, "sites": [["Li", "4a", 0, 0.101, 0], ["Li", "4a", 0.2082, 0.2937, 0.6599], ["In", "4a", 0.0218, 0.4022, 0.3093], ["In", "4a", 0.344, 0.0694, 0.0046], ["Si", "4a", 0.2741, 0.2322, 0.2483], ["S", "4a", 0.0159, 0.2545, 0.4916], ["S", "4a", 0.2007, 0.2563, 0.0638], ["S", "4a", 0.2065, 0.0142, 0.7998], ["S", "4a", 0.2259, 0.4768, 0.3226], ["S", "4a", 0.3953, 0.2293, 0.6189], ["S", "4a", 0.4587, 0.2428, 0.3046]], "relaxed_in": "r²SCAN", "starting_structure": "a measured one from the Crystallography Open Database"}, "values": {"band_gap_by_r²SCANh_in_eV": 3.27}, "notes_on_the_results": {"notes": ["Band gap (r²SCANh): 3.27 eV, direct, at Γ. r²SCAN's own gap is 2.65 eV, and direct."]}, "run_times": {"this_calculation": ["r²SCANh single point with band energies (22 atoms, 24 k-points, bands at 2 k-points): 27 s on 32 vCPUs (AMD EPYC)."]}}